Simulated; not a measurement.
{"material": "Bi(0001) on Ni₂B(101) (CuAl₂ structure)", "family": "metal films on borides", "design": {"metal": "Bi(0001)", "substrate": "Ni2B(101)"}, "interface": "Bi(0001) on Ni₂B(101) (CuAl₂ structure)", "metal_structure": "α-arsenic", "model": "A clean film on a clean face, at 0 K. It is strained to a common cell with at least six of its atoms to a layer, and never to a smaller one or a multiple of that, even where the two lattices match, so it usually meets the face at many different sites. The work of adhesion is the work to part them, or twice the metal's surface energy if that is less. The contact angle follows from it by the Young–Dupré equation.", "method": "r²SCAN+rVV10 with PAW at 450 eV, in the DFT code. The learned potential PET-MAD searched for the face's reconstruction and the film's placing, and DFT relaxed the lowest that it found, with the ceramic's lower half held and the film's outer layers rigid. There is no dipole correction. Each material's crystal and surface energy, and an insulator's band edges, were calculated once beforehand, and aren't among this design's timed runs.", "check_against_measurements": {"summary": "The work of adhesion was compared with published wetting, mostly read at second hand (Samsonov 1973, Passerone 2006 and 2007, and others). Nearly all is of liquid drops, whose works were divided by 0.78, the median ratio of the liquids' measured tensions to the calculated surface energies. On 18 pairs, changes were 1.21 J/m² off, against 1.36 for predicting none. All 18 were calculated to wet fully, though 13 were measured at over 90°, perhaps on oxidised faces. Each value is then twice the metal's surface energy, whatever the substrate. With one disputed pair, Cu on TiB₂, the method is no better than predicting no change. The height is unchecked. Those pairs are all on TiB₂, ZrB₂ and HfB₂, so the other borides are unchecked, as are films of Sb, Bi and compounds.", "properties": {"work of adhesion": {"bar": "missed, with an error in a change of 1.21 J/m² where at most 0.45 was allowed, and 55% of signs right where 80% were needed", "least_change_taken_as_resolved": "1.3 J/m²"}}}, "warnings": ["There is no spin–orbit coupling, which weakens the bonds of metallic bismuth, and lowers the conduction edge of a compound of lead or bismuth."], "caution": "Some of these results are doubtful; see the notes after them.", "work_of_adhesion_J_per_m2": 0.62, "work_to_part_J_per_m2": 1.93, "work_to_part_before_sides_relax_J_per_m2": 3.42, "work_to_part_by_PET_MAD_J_per_m2": 1.65, "given_back_as_sides_relax_J_per_m2": {"film": 1.33, "ceramic": 0.16}, "contact_angle_degrees": 0, "metal_surface_energy_J_per_m2": 0.31, "ceramic_surface_energy_mean_of_both_faces_J_per_m2": 2.85, "first_layer_above_highest_ceramic_atom_angstrom": 1.48, "first_layer_to_nearest_ceramic_atom": {"Bi–Ni": {"least_angstrom": 2.56, "mean_angstrom": 2.59, "film_atoms": 6, "film_atoms_near_the_least": 6, "near_means_within_angstrom": 0.35}, "Bi–B": {"least_angstrom": 2.5, "mean_angstrom": 2.66, "film_atoms": 6, "film_atoms_near_the_least": 6, "near_means_within_angstrom": 0.35}}, "in_the_top_angstrom_of_a_cell_of_the_bare_face": "2 Ni and 1 B", "area_angstrom2": 111.4, "film_principal_strains": [0.0501, -0.0014], "angle_as_laid_between_film_shortest_in_plane_bond_and_face_shortest_repeat_degrees": 0.0, "k_mesh": [3, 2, 1], "crystals": ["Ni₂B is indexed in I4/mcm, with a = 4.919 Å, c = 4.199 Å, as DFT relaxed it. It started from the Crystallography Open Database's entry 1511265, which PET-MAD relaxed first.", "Bi is indexed in R-3m, with a = 4.521 Å, c = 12.034 Å, as DFT relaxed it. It started from the Crystallography Open Database's entry 9009658, which PET-MAD relaxed first."], "structure_relaxed_by_PET_MAD": {"cell_angstrom": [[1.893, 7.831, 0.0], [-13.274, 3.915, 0.0], [0.0, 0.0, 32.054]], "elements": ["Ni", "Ni", "Ni", "Ni", "Ni", "Ni", "Ni", "B", "B", "B", "B", "B", "B", "B", "Ni", "Ni", "Ni", "Ni", "Ni", "Ni", "Ni", "Ni", "Ni", "Ni", "Ni", "Ni", "Ni", "Ni", "B", "B", "B", "B", "B", "B", "B", "Ni", "Ni", "Ni", "Ni", "Ni", "Ni", "Ni", "Ni", "Ni", "Ni", "Ni", "Ni", "Ni", "Ni", "B", "B", "B", "B", "B", "B", "B", "Ni", "Ni", "Ni", "Ni", "Ni", "Ni", "Ni", "Ni", "Ni", "Ni", "Ni", "Ni", "Ni", "Ni", "B", "B", "B", "B", "B", "B", "B", "Ni", "Ni", "Ni", "Ni", "Ni", "Ni", "Ni", "Ni", "Ni", "Ni", "Ni", "Ni", "Ni", "Ni", "B", "B", "B", "B", "B", "B", "B", "Ni", "Ni", "Ni", "Ni", "Ni", "Ni", "Ni", "Ni", "Ni", "Ni", "Ni", "Ni", "Ni", "Ni", "B", "B", "B", "B", "B", "B", "B", "Ni", "Ni", "Ni", "Ni", "Ni", "Ni", "Ni", "Bi", "Bi", "Bi", "Bi", "Bi", "Bi", "Bi", "Bi", "Bi", "Bi", "Bi", "Bi", "Bi", "Bi", "Bi", "Bi", "Bi", "Bi", "Bi", "Bi", "Bi", "Bi", "Bi", "Bi", "Bi", "Bi", "Bi", "Bi", "Bi", "Bi", "Bi", "Bi", "Bi", "Bi", "Bi", "Bi"], "positions_angstrom": [[-6.912, 7.312, 5.5], [-9.89, 3.397, 5.5], [-2.849, 7.312, 5.5], [-5.827, 3.397, 5.5], [-10.975, 7.312, 5.5], [1.214, 7.312, 5.5], [-1.764, 3.397, 5.5], [-8.952, 6.822, 5.764], [-10.037, 10.737, 5.764], [-4.889, 6.822, 5.764], [-7.867, 2.906, 5.764], [0.259, 2.906, 5.764], [-0.826, 6.822, 5.764], [-3.804, 2.906, 5.764], [-7.953, 4.948, 5.913], [-9.038, 8.863, 5.913], [-3.89, 4.948, 5.913], [-4.975, 8.863, 5.913], [-12.016, 4.948, 5.913], [0.173, 4.948, 5.913], [-2.805, 1.032, 5.913], [-5.934, 5.538, 6.981], [-7.019, 9.453, 6.981], [-1.871, 5.538, 6.981], [-4.848, 1.622, 6.981], [-9.996, 5.538, 6.981], [-11.082, 9.453, 6.981], [-0.786, 1.622, 6.981], [-10.03, 7.643, 7.244], [-11.115, 11.558, 7.244], [-5.967, 7.643, 7.244], [-8.945, 3.727, 7.244], [-0.819, 3.727, 7.244], [-1.904, 7.643, 7.244], [-4.882, 3.727, 7.244], [-8.002, 7.116, 7.56], [-9.087, 11.031, 7.56], [-3.939, 7.116, 7.56], [-6.917, 3.201, 7.56], [-12.065, 7.116, 7.56], [0.124, 7.116, 7.56], [-2.854, 3.201, 7.56], [-8.004, 5.039, 8.609], [-9.09, 8.955, 8.609], [-3.942, 5.039, 8.609], [-5.027, 8.955, 8.609], [-12.067, 5.039, 8.609], [0.121, 5.039, 8.609], [-2.857, 1.124, 8.609], [-5.968, 4.539, 8.866], [-7.053, 8.454, 8.866], [-1.905, 4.539, 8.866], [-2.99, 8.454, 8.866], [-10.031, 4.539, 8.866], [-11.116, 8.454, 8.866], [-0.82, 0.624, 8.866], [-6.026, 6.631, 9.126], [-9.004, 2.716, 9.126], [-1.963, 6.631, 9.126], [-4.941, 2.716, 9.126], [-10.088, 6.631, 9.126], [-11.174, 10.546, 9.126], [-0.878, 2.716, 9.126], [-8.079, 7.194, 10.214], [-11.06, 3.283, 10.22], [-4.014, 7.19, 10.228], [-6.996, 3.281, 10.215], [-12.146, 7.204, 10.226], [0.048, 7.197, 10.237], [-2.931, 3.282, 10.229], [-7.048, 5.365, 10.463], [-8.136, 9.279, 10.456], [-2.983, 5.36, 10.471], [-4.075, 9.268, 10.458], [-11.118, 5.367, 10.462], [1.071, 5.372, 10.469], [-1.904, 1.452, 10.472], [-9.072, 4.871, 10.736], [-10.172, 8.812, 10.747], [-5.0, 4.875, 10.743], [-6.093, 8.78, 10.736], [0.134, 0.954, 10.748], [-0.948, 4.889, 10.755], [-2.03, 8.778, 10.736], [-6.113, 6.698, 11.781], [-9.095, 2.783, 11.766], [-2.084, 6.702, 11.809], [-5.052, 2.781, 11.752], [-10.177, 6.711, 11.755], [-11.311, 10.621, 11.84], [-0.978, 2.792, 11.794], [-8.171, 6.201, 12.11], [-9.263, 10.128, 12.115], [-4.112, 6.191, 12.167], [-7.093, 2.282, 12.113], [-12.24, 6.209, 12.119], [-0.074, 6.206, 12.193], [-3.03, 2.269, 12.134], [-7.086, 4.405, 12.346], [-8.161, 8.32, 12.337], [-3.014, 4.408, 12.372], [-4.118, 8.31, 12.36], [-11.144, 4.408, 12.347], [1.014, 4.414, 12.372], [-0.047, 8.334, 12.384], [-9.112, 4.94, 13.6], [-10.182, 8.865, 13.551], [-5.077, 4.936, 13.598], [-6.145, 8.855, 13.577], [0.126, 1.033, 13.606], [-0.985, 4.948, 13.688], [-2.121, 8.851, 13.555], [-9.216, 6.992, 13.519], [-10.306, 10.909, 13.556], [-5.162, 6.982, 13.567], [-8.139, 3.072, 13.533], [-0.016, 3.086, 13.565], [-1.11, 7.042, 13.526], [-4.085, 3.037, 13.488], [-7.173, 6.526, 13.908], [-8.256, 10.459, 13.897], [-3.114, 6.516, 14.014], [-6.086, 2.626, 13.911], [-11.207, 6.533, 13.883], [0.911, 6.628, 14.029], [-2.028, 2.628, 13.938], [-8.072, 8.444, 15.484], [-5.26, 12.316, 15.484], [-11.968, 8.408, 15.509], [-9.135, 12.346, 15.514], [-17.502, 12.37, 15.507], [-12.53, 12.951, 15.893], [-10.038, 9.593, 18.176], [-8.345, 14.324, 18.305], [-14.503, 10.52, 16.01], [-11.305, 14.848, 18.229], [-7.118, 10.018, 18.555], [-14.732, 15.98, 15.545], [-8.402, 12.274, 20.93], [-7.136, 7.706, 20.93], [-12.826, 13.58, 20.93], [-11.56, 9.012, 20.93], [-17.251, 14.885, 20.93], [-15.985, 10.317, 20.93], [-9.032, 9.664, 22.542], [-5.874, 12.927, 22.542], [-13.457, 10.969, 22.542], [-10.298, 14.232, 22.542], [-17.882, 12.274, 22.542], [-14.723, 15.537, 22.542], [-10.929, 11.622, 24.941], [-7.771, 14.885, 24.941], [-15.354, 12.927, 24.941], [-12.195, 16.19, 24.941], [-6.505, 10.317, 24.941], [-16.62, 17.495, 24.941], [-8.402, 12.274, 26.554], [-7.136, 7.706, 26.554], [-12.826, 13.58, 26.554], [-11.56, 9.012, 26.554], [-17.251, 14.885, 26.554], [-15.985, 10.317, 26.554]]}, "structure_relaxed_by_DFT": {"cell_angstrom": [[1.893, 7.831, 0.0], [-13.274, 3.915, 0.0], [0.0, 0.0, 32.054]], "elements": ["Ni", "Ni", "Ni", "Ni", "Ni", "Ni", "Ni", "B", "B", "B", "B", "B", "B", "B", "Ni", "Ni", "Ni", "Ni", "Ni", "Ni", "Ni", "Ni", "Ni", "Ni", "Ni", "Ni", "Ni", "Ni", "B", "B", "B", "B", "B", "B", "B", "Ni", "Ni", "Ni", "Ni", "Ni", "Ni", "Ni", "Ni", "Ni", "Ni", "Ni", "Ni", "Ni", "Ni", "B", "B", "B", "B", "B", "B", "B", "Ni", "Ni", "Ni", "Ni", "Ni", "Ni", "Ni", "Ni", "Ni", "Ni", "Ni", "Ni", "Ni", "Ni", "B", "B", "B", "B", "B", "B", "B", "Ni", "Ni", "Ni", "Ni", "Ni", "Ni", "Ni", "Ni", "Ni", "Ni", "Ni", "Ni", "Ni", "Ni", "B", "B", "B", "B", "B", "B", "B", "Ni", "Ni", "Ni", "Ni", "Ni", "Ni", "Ni", "Ni", "Ni", "Ni", "Ni", "Ni", "Ni", "Ni", "B", "B", "B", "B", "B", "B", "B", "Ni", "Ni", "Ni", "Ni", "Ni", "Ni", "Ni", "Bi", "Bi", "Bi", "Bi", "Bi", "Bi", "Bi", "Bi", "Bi", "Bi", "Bi", "Bi", "Bi", "Bi", "Bi", "Bi", "Bi", "Bi", "Bi", "Bi", "Bi", "Bi", "Bi", "Bi", "Bi", "Bi", "Bi", "Bi", "Bi", "Bi", "Bi", "Bi", "Bi", "Bi", "Bi", "Bi"], "positions_angstrom": [[-6.912, 7.312, 5.5], [-9.89, 3.397, 5.5], [-2.849, 7.312, 5.5], [-5.827, 3.397, 5.5], [-10.975, 7.312, 5.5], [1.214, 7.312, 5.5], [-1.764, 3.397, 5.5], [-8.952, 6.822, 5.764], [-10.037, 10.737, 5.764], [-4.889, 6.822, 5.764], [-7.867, 2.906, 5.764], [0.259, 2.906, 5.764], [-0.826, 6.822, 5.764], [-3.804, 2.906, 5.764], [-7.953, 4.948, 5.913], [-9.038, 8.863, 5.913], [-3.89, 4.948, 5.913], [-4.975, 8.863, 5.913], [-12.016, 4.948, 5.913], [0.173, 4.948, 5.913], [-2.805, 1.032, 5.913], [-5.934, 5.538, 6.981], [-7.019, 9.453, 6.981], [-1.871, 5.538, 6.981], [-4.848, 1.622, 6.981], [-9.996, 5.538, 6.981], [-11.082, 9.453, 6.981], [-0.786, 1.622, 6.981], [-10.03, 7.643, 7.244], [-11.115, 11.558, 7.244], [-5.967, 7.643, 7.244], [-8.945, 3.727, 7.244], [-0.819, 3.727, 7.244], [-1.904, 7.643, 7.244], [-4.882, 3.727, 7.244], [-8.002, 7.116, 7.56], [-9.087, 11.031, 7.56], [-3.939, 7.116, 7.56], [-6.917, 3.201, 7.56], [-12.065, 7.116, 7.56], [0.124, 7.116, 7.56], [-2.854, 3.201, 7.56], [-8.004, 5.039, 8.609], [-9.09, 8.955, 8.609], [-3.942, 5.039, 8.609], [-5.027, 8.955, 8.609], [-12.067, 5.039, 8.609], [0.121, 5.039, 8.609], [-2.857, 1.124, 8.609], [-5.968, 4.539, 8.866], [-7.053, 8.454, 8.866], [-1.905, 4.539, 8.866], [-2.99, 8.454, 8.866], [-10.031, 4.539, 8.866], [-11.116, 8.454, 8.866], [-0.82, 0.624, 8.866], [-6.026, 6.631, 9.126], [-9.004, 2.716, 9.126], [-1.963, 6.631, 9.126], [-4.941, 2.716, 9.126], [-10.088, 6.631, 9.126], [-11.174, 10.546, 9.126], [-0.878, 2.716, 9.126], [-8.079, 7.193, 10.202], [-11.063, 3.278, 10.21], [-4.017, 7.191, 10.216], [-7.0, 3.282, 10.205], [-12.148, 7.2, 10.215], [0.045, 7.191, 10.226], [-2.936, 3.282, 10.219], [-7.045, 5.362, 10.458], [-8.132, 9.275, 10.447], [-2.984, 5.356, 10.463], [-4.072, 9.265, 10.454], [-11.111, 5.359, 10.447], [1.075, 5.367, 10.457], [-1.898, 1.439, 10.453], [-9.069, 4.864, 10.73], [-10.166, 8.803, 10.739], [-5.002, 4.87, 10.735], [-6.091, 8.776, 10.733], [0.141, 0.946, 10.74], [-0.944, 4.879, 10.742], [-2.026, 8.772, 10.734], [-6.097, 6.701, 11.762], [-9.087, 2.786, 11.754], [-2.064, 6.697, 11.778], [-5.042, 2.787, 11.725], [-10.169, 6.705, 11.729], [-11.295, 10.62, 11.816], [-0.974, 2.787, 11.751], [-8.141, 6.189, 12.07], [-9.235, 10.123, 12.076], [-4.08, 6.187, 12.108], [-7.066, 2.275, 12.07], [-12.218, 6.202, 12.08], [-0.042, 6.202, 12.139], [-3.007, 2.266, 12.093], [-7.078, 4.395, 12.336], [-8.148, 8.306, 12.321], [-3.005, 4.396, 12.36], [-4.101, 8.302, 12.345], [-11.122, 4.4, 12.325], [1.021, 4.411, 12.342], [-0.033, 8.323, 12.359], [-9.089, 4.946, 13.607], [-10.16, 8.873, 13.513], [-5.05, 4.937, 13.58], [-6.122, 8.851, 13.564], [0.163, 1.036, 13.576], [-0.959, 4.952, 13.693], [-2.082, 8.851, 13.567], [-9.201, 6.977, 13.48], [-10.279, 10.913, 13.526], [-5.142, 6.963, 13.545], [-8.127, 3.057, 13.521], [-0.005, 3.086, 13.508], [-1.094, 7.032, 13.496], [-4.078, 3.021, 13.464], [-7.157, 6.524, 13.872], [-8.241, 10.456, 13.876], [-3.094, 6.524, 13.959], [-6.069, 2.608, 13.867], [-11.186, 6.548, 13.848], [0.934, 6.632, 13.996], [-1.985, 2.611, 13.896], [-7.989, 8.43, 15.493], [-5.226, 12.297, 15.437], [-11.9, 8.446, 15.47], [-9.101, 12.382, 15.506], [-17.465, 12.352, 15.464], [-12.499, 12.896, 15.842], [-9.993, 9.737, 17.936], [-8.136, 14.46, 18.147], [-14.482, 10.495, 15.997], [-11.174, 14.902, 18.037], [-7.003, 10.03, 18.18], [-14.63, 15.998, 15.477], [-8.455, 12.268, 20.581], [-7.189, 7.701, 20.581], [-12.88, 13.574, 20.581], [-11.614, 9.006, 20.581], [-17.304, 14.879, 20.581], [-16.038, 10.311, 20.581], [-9.086, 9.658, 22.194], [-5.928, 12.921, 22.194], [-13.511, 10.963, 22.194], [-10.352, 14.226, 22.194], [-17.935, 12.268, 22.194], [-14.777, 15.531, 22.194], [-10.983, 11.616, 24.592], [-7.824, 14.879, 24.592], [-15.408, 12.921, 24.592], [-12.249, 16.184, 24.592], [-6.558, 10.311, 24.592], [-16.674, 17.489, 24.592], [-8.455, 12.268, 26.205], [-7.189, 7.701, 26.205], [-12.88, 13.574, 26.205], [-11.614, 9.006, 26.205], [-17.304, 14.879, 26.205], [-16.038, 10.311, 26.205]]}, "work_of_adhesion_is_capped": "The calculated work to part is larger than the metal's own work of cohesion, so the work of adhesion is the latter. The work to part is the interface's, and a margin of under about 0.1 J/m² doesn't settle which would break first.", "notes_on_the_results": {"warnings": ["The first layer's atoms have moved sideways against one another by 1.0 Å in rms, so that layer has turned or rearranged under the rest of the film, and the results are for that structure. In PET-MAD this placing takes 1.65 J/m² to part, against a median of 1.32 for all 16.", "Relaxed from where they part, the two sides would give 2.33 J/m². The work to part is less, since a side lies lower when it's relaxed as it was first made.", "In every placing that PET-MAD tried, some atom left its layer, so this interface is not abrupt."]}, "run_times": ["search of a film's placings with PET-MAD (162 atoms): 234 s on 16 vCPUs (AMD EPYC).", "r²SCAN+rVV10 relaxation of a slab, 6 runs (36 to 162 atoms): 34 to 1,400 s each on 16 vCPUs (AMD EPYC, Intel Xeon)."]}